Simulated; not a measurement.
{"material": "amorphous Si₉₃Al₇ oxynitride with 61% N", "nominal_atomic_percent": {"Al": 2.79, "N": 36.66, "O": 23.44, "Si": 37.11}, "how_its_cells_were_made": "The learned potential PET-MAD-S 1.6 cooled 6 melts of about 101 atoms (starting temperature 4000 to 4400 K) at 88 to 96 K/ps, with its pressure corrected to DFT's, to 45% of their starting temperature, and then to 300 K in a few ps. VASP, in r²SCAN+rVV10 without spin, then relaxed each glass's atoms and volume at 0 K. Springs kept the hot anions from pairing. So fast a quench leaves more disorder than a real glass has, and the composition may really crystallise or unmix.", "cell": "Number 4 of 6. One cell's values scatter about the glass's.", "atoms_in_the_cell": {"Al": 3, "N": 37, "O": 23, "Si": 37}, "structure": {"method": "A learned potential's quench, last relaxed in r²SCAN+rVV10 by our DFT code.", "cubic_cell_side_angstrom": 10.424, "positions_angstrom": {"Al": [[7.5, 7.41, 1.94], [6.25, 1.46, 3.22], [2.87, 7.89, 0.59]], "N": [[6.92, 3.93, 0.09], [9.49, 1.57, 1.48], [1.09, 8.17, 0.33], [7.42, 2.29, 4.57], [5.2, 5.94, 9.73], [8.93, 1.96, 6.7], [0.97, 0.47, 7.08], [6.27, 8.66, 1.44], [2.92, 7.5, 9.23], [4.37, 5.3, 3.23], [4.69, 3.45, 8.67], [7.77, 3.66, 8.02], [9.87, 6.45, 3.95], [3.33, 2.76, 3.47], [6.08, 3.29, 2.71], [2.1, 3.63, 9.88], [6.98, 5.42, 4.54], [9.56, 4.03, 10.31], [4.72, 9.74, 6.88], [3.24, 2.46, 6.39], [4.29, 3.43, 0.77], [0.92, 2.81, 7.83], [2.87, 5.09, 7.74], [8.13, 8.05, 3.88], [8.98, 1.32, 9.0], [10.32, 9.36, 2.58], [0.26, 7.53, 7.9], [5.16, 7.08, 7.62], [8.01, 6.15, 8.85], [0.49, 8.75, 5.23], [7.41, 10.24, 5.65], [3.25, 1.23, 8.84], [0.92, 3.96, 1.87], [8.57, 3.99, 2.57], [9.96, 0.74, 4.53], [6.15, 1.16, 7.73], [3.71, 8.11, 2.19]], "O": [[7.53, 0.17, 3.08], [0.97, 5.7, 9.64], [8.99, 4.29, 5.31], [9.42, 9.69, 0.05], [7.16, 0.48, 0.14], [4.65, 7.08, 5.15], [4.93, 0.42, 2.39], [1.11, 4.0, 4.41], [2.69, 5.95, 1.18], [8.55, 6.89, 6.34], [10.02, 4.94, 7.57], [9.05, 7.4, 1.22], [2.73, 8.09, 6.57], [6.9, 8.43, 9.28], [4.89, 4.49, 5.9], [1.97, 6.49, 3.55], [5.63, 9.0, 4.02], [1.14, 6.12, 5.9], [6.77, 5.88, 1.84], [2.39, 0.48, 4.88], [4.93, 9.95, 9.8], [1.18, 1.56, 2.86], [5.08, 1.18, 4.92]], "Si": [[6.38, 9.48, 10.42], [10.22, 0.67, 2.79], [0.88, 0.01, 5.41], [1.23, 7.37, 9.29], [4.45, 3.67, 2.5], [8.46, 1.17, 5.21], [3.49, 1.72, 4.85], [7.1, 4.32, 1.75], [5.34, 4.28, 10.03], [5.89, 0.37, 6.2], [1.65, 3.07, 3.15], [9.71, 3.38, 1.41], [1.62, 4.78, 0.58], [7.19, 9.43, 4.14], [1.38, 4.37, 8.48], [8.19, 4.49, 9.51], [6.4, 6.92, 8.86], [3.91, 6.32, 8.57], [2.2, 1.66, 7.5], [0.88, 5.62, 4.39], [1.18, 7.66, 6.39], [4.7, 0.29, 8.39], [3.99, 3.89, 7.11], [7.79, 3.85, 4.13], [5.25, 5.6, 4.73], [3.32, 6.51, 2.69], [8.99, 3.77, 6.83], [10.2, 1.51, 7.82], [8.78, 0.73, 0.16], [10.08, 8.61, 1.04], [3.51, 2.73, 9.78], [4.36, 8.06, 6.48], [7.65, 1.94, 8.05], [5.02, 9.22, 2.48], [9.27, 6.51, 7.74], [9.97, 8.21, 3.86], [8.32, 6.49, 4.76]]}}, "density": {"method": "The volume that VASP's r²SCAN+rVV10 gave after the learned potential's quench.", "known_error": "It was 4% from the measured density (root mean square) in 45 oxide glasses and dense films.", "g_per_cm3": 2.94}, "thermal_conductivity": {"method": "Calculated by the harmonic theory of Allen and Feldman, in r²SCAN+rVV10 without spin, by our plane-wave PAW DFT code. That relaxed the cell's atoms again at its volume, to 0.003 eV/Å, and found its force constants by perturbation theory, at 500 eV and Γ. They were interpolated to 4×4×4 wavevectors, with the long-ranged forces of the Born charges. A mode's diffusivity sums its couplings to the others by the heat flux, and we gave that sum's delta function a Gaussian's standard deviation of 1.8 meV, which is four spacings of the lower half of the modes. The modes have Bose–Einstein statistics, and the structure is frozen at every temperature. Anharmonicity, the long free paths of sound waves, any electrons' heat and a film's interfaces are left out.", "known_error": "It usually reads low, and it failed its check on films. For about 55 bulk oxide glasses at room temperature, it gave a median 0.8 of the measured value, and 0.65 to 1.1 for eight in ten. About a quarter of those were measured as diffusivities, which we multiplied by our own heat capacities. For 19 oxide and nitride films the median was 0.8 too, but that range was 0.5 to 1.6, and it predicted the changes between one laboratory's films no better than assuming none. In–Zn and In–Ga–Zn oxides read 0.45 to 0.75, and no oxide of Hf or Zr could be checked. Other temperatures are nearly unchecked, and the cold values can be much lower still, as Si₃N₄'s was at 100 K.", "at_300_k_w_per_m_k": 1.28, "along_x_y_and_z_at_300_k_w_per_m_k": [1.34, 1.16, 1.33], "by_temperature_w_per_m_k": {"100 K": 0.466, "150 K": 0.751, "200 K": 0.975, "250 K": 1.15, "300 K": 1.28, "400 K": 1.45, "500 K": 1.56, "600 K": 1.63}}, "dielectric_response": {"method": "Perturbation theory in r²SCAN+rVV10 by our DFT code, on a shifted 2×2×2 mesh, with the ions' part from the harmonic modes at Γ. One soft mode can dominate that part in a cell.", "known_error": "These weren't themselves checked against measurements. In 356 oxide cells both constants were a median 2% above those of a method in VASP, whose static constant erred by about 25% against measured oxides. That one was 1.6 to 1.8 times too high for five of nine films with much La or Zr, and only 0.4 to 0.6 of the four highest measured constants, those of Nb₂O₅, SrTa₂O₆, LaLuO₃ and a bismuth borate.", "electronic_dielectric_constant": 3.47, "static_dielectric_constant": 7.35, "mean_born_charges_e": {"Al": 2.74, "N": -2.27, "O": -1.96, "Si": 3.27}}, "run_times": ["r²SCAN+rVV10 relaxation, perturbation theory with a field and Allen–Feldman sums in our DFT code (100 atoms): 316 s on 16 vCPUs (AMD EPYC)."]}